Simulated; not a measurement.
{"formula": "Be2C", "space_group": "Fm-3m", "property": "point defect", "of": {"defect": "interstitial Li"}, "method": {"name": "HSE06 supercell at one k-point, with the atoms held where r²SCAN left them after a search in PBEsol, and corrected for its size", "program": "VASP 6.6.1, with our DFT code for the band gap and the permittivities, and pydefect 0.10.1 for the correction"}, "notes": ["Charges from +1 to −1 were calculated, in a supercell of 108 atoms whose images lie 9.7 Å apart. There, at one mean-value k-point, away from Γ, VASP relaxed four defect structures with PBEsol, and then, with r²SCAN, the best at each charge that the defect held. A relaxation stops, often at its first step in the second functional, once it is predicted to gain under 4 meV more in the first or 8 meV in the second, and that gain is counted. One that runs out of steps may have up to 50 meV left. The size correction (after Kumagai and Oba) uses a static permittivity of 14.5.", "Only the nearest neighbours are listed, so longer bonds may be left out.", "A shallow level's depth isn't the hybrid's own, since the model takes its mass and permittivity from the study in r²SCAN.", "The remaining notes are on the crystal's structure and ground state.", "The gap in r²SCAN is typically 20 to 30% too narrow, by our tests."], "caution": "Some of these results are doubtful; see the notes after them.", "values": {"host_band_gap_eV": 1.91, "stable_charges": [1, 0], "transition_levels": [{"charges": "+1/0", "above_valence_band_eV": 1.89, "below_conduction_band_eV": 0.02, "kind": "shallow donor"}]}, "structure": {"cell": {"a": 4.321}, "sites": [["Be", "8c", 0.25, 0.25, 0.25], ["C", "4a", 0, 0, 0]], "relaxed_in": "r²SCAN", "starting_structure": "a measured one from the Crystallography Open Database"}, "ground_state": {"method": "r²SCAN", "program": "our DFT code", "energy_above_hull_meV_per_atom": 0, "magnetic_order": "none"}, "notes_on_the_results": {"notes": ["VASP then ran HSE06 on two of the defect's structures and on the perfect cell, with the atoms held. Those are the states that were stable in r²SCAN or might become so, and the hybrid hasn't tested any other charge. The valence-band top is the perfect cell's highest level, moved by r²SCAN's step from its k-point to the true top, and the gap of 1.9 eV is HSE06's by our DFT code.", "As the Fermi level rises through the gap, the defect's charge goes from +1 to 0. (+1/0) is shallow: no deeper state of its electron was found, and a hydrogen-like model with a calculated band mass of 0.29 free-electron masses binds it by roughly 0.019 eV. No negative state was found to be stable in the gap.", "Counting from the valence-band top, the study from r²SCAN's energies, in the same gap, has (+1/0) shallow, about 0.019 eV from the conduction-band bottom by a hydrogen-like model.", "At a charge of +1, it has 8 Be at 1.98 Å and 6 C at 2.15 Å.", "In HSE06 some of the charge is in a band at a charge of 0, so that state is left out.", "These further numbers aren't settled. A state at a charge of 0 isn't counted, since some of the charge is in a band. If it is counted, then by HSE06's own states, at +1 and 0, (+1/0) lies 0.44 eV inside the conduction band. The energy of so spread an electron depends on the cell. At its one k-point, the perfect crystal's lowest empty level lies 0.78 eV above the conduction-band bottom, and the electron gains up to 0.18 eV by exchange with itself."], "on_the_method": {"known_error": "This sort of defect wasn't checked systematically, but donors' levels deeper than 0.1 eV were 0.3 eV from measured ones on average, and anion vacancies' 0.5 eV."}}, "run_times": {"this_property": ["Our DFT code, r²SCAN single point (3 atoms, 432 k-points): 4 s on 4 vCPUs (AMD EPYC).", "Our DFT code, HSE06 single point with band energies (3 atoms, 432 k-points, bands at 1 k-point): 5 s on 16 vCPUs (AMD EPYC).", "Our DFT code, r²SCAN single point with band energies (3 atoms, 10×10×10 k-mesh, bands at 4 k-points): 4 s on 4 vCPUs (AMD EPYC).", "Our DFT code, r²SCAN DFPT Γ-point phonons, permittivity and Born charges with their ground state (3 atoms, 432 k-points, further k-points of its own for the field's response): 6 s on 4 vCPUs (AMD EPYC).", "pydefect, finite-size charge corrections, 5 runs: 2 to 3 s each on 4 vCPUs, summing to 12 s.", "Its runs, timed or not, include those on the perfect crystal, and the semilocal search for the defect's structures."]}}